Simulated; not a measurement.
{"formula": "K5HBr4", "space_group": "I4/mmm", "property": "effective masses", "method": {"name": "r²SCAN+rVV10 without spin–orbit coupling or phonons, as the bare bands' conductivity masses, averaged over each edge's carriers at 300 K", "program": "The DFT code and BoltzTraP2 26.3.1", "known_error": "We have no test on bands as narrow as its holes', whose masses depend strongly on the functional, and whose real carriers often hop as small polarons, while in our tests the electrons' masses of 12 semiconductors were 8% off HSE06's."}, "notes": ["A carrier's mass is the harmonic mean over directions.", "The distance to the next band is the least at one k-point, among the states within 0.1 eV of the edge.", "Values are capped at 50 mₑ. A heavier mass is only rough, and the interpolation's noise can make it far too light.", "Coordinates of k are in the reciprocal axes of the conventional cell.", "The remaining notes are on the crystal's structure and ground state.", "The gap in r²SCAN+rVV10 is typically 20 to 30% too narrow, by our tests."], "values": {"electron_mass_mₑ": 0.45, "electron_masses_by_direction_mₑ": {"in the ab plane": 0.42, "along c": 0.54}, "electron_density_of_states_mass_mₑ": 0.44, "effective_density_of_conduction_states_at_300_K_per_cm3": 7.4e+18, "conduction_bottom_at": "zone-boundary point k = (0, 0, 1)", "distance_to_the_next_conduction_band_eV": 0.53, "hole_mass_mₑ": 9.7, "hole_masses_by_direction_mₑ": {"in the ab plane": 6.5, "along c": "over 50"}, "hole_density_of_states_mass_mₑ": 10, "effective_density_of_valence_states_at_300_K_per_cm3": 8e+20, "valence_top_at": "zone-boundary point k = (0.5, 0.5, 0.5)", "distance_to_the_next_valence_band_eV": 1.7}, "structure": {"cell": {"a": 4.572, "c": 31.931}, "sites": [["K", "2a", 0, 0, 0], ["K", "4e", 0, 0, 0.2001], ["K", "4e", 0, 0, 0.4073], ["H", "2b", 0, 0, 0.5], ["Br", "4e", 0, 0, 0.0987], ["Br", "4e", 0, 0, 0.3027]], "relaxed_in": "r²SCAN+rVV10", "starting_structure": "a calculated one from the Alexandria database"}, "ground_state": {"method": "r²SCAN+rVV10", "program": "dft", "energy_above_hull_meV_per_atom": 27, "magnetic_order": "none"}, "notes_on_the_results": {"notes": ["Holes, whose edge lies at the zone-boundary point k = (0.5, 0.5, 0.5): 6.45 mₑ in the ab plane and 20000 along c, with a harmonic mean of 9.67. Their density-of-states mass, with all bands and valleys, is 10.1 mₑ. At the edge's own wavevector, the next band lies 1.90 eV lower. Among the states within 0.1 eV of the edge, that vertical distance falls to about 1.70 eV."]}, "run_times": {"this_property": ["r²SCAN+rVV10 single point with band energies (10 atoms, 25 k-points, bands at 30 k-points): 13 s on 4 vCPUs (Intel Xeon).", "r²SCAN+rVV10 single point with band energies, 4 runs (10 atoms, 25 k-points): from 6 s (bands at 48 k-points) to 19 s (bands at 320 k-points) on 16 vCPUs, summing to 42 s.", "BoltzTraP2, band interpolation and Boltzmann transport (10 atoms, 3 bands, 161 irreducible k-points): 2 s on 4 vCPUs (AMD EPYC).", "Together these used 12 vCPU-minutes."]}}